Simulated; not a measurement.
{"series": "Core levels after adsorption of AlMe3 on hydroxylated HfO₂", "what_changes": "its form and face", "about": "These values are gathered from the members' own records, and the series may have further members that aren't given here. A pair of members is compared in the methods that have both. The methods disagree on it if two put it in opposite orders, each by more than any stated margin, and it's otherwise too close to tell if one is within that margin. Signs are counted likewise. A percentage is null where the mean size is within the margin. Agreement between methods doesn't show that they're right.", "quantities": [{"quantity": "Al 2p3/2 binding energy from the clean face's vacuum level, in eV", "methods_and_checks": ["Plane-wave PAW DFT in VASP 6.6.1, as the difference of total energies with and without a core hole, corrected on a surface for the hole's periodic images. Each functional takes the same structure, which r²SCAN+rVV10 in our DFT code relaxed, mostly from a learned potential's proposal. Each element's binding energies are tied to one measured line, so the functionals' agreement on their size shows little, and it's their changes between members that test them. The runs have a frozen core, and on our test molecules r²SCAN's 2p shifts of Al, Si, P and S were on average 6 to 7% larger than all-electron PySCF's, by up to 0.6 eV, and some metals' were off by as large a share or more. A small shift whose initial- and final-state parts nearly cancel can be off by a larger one. A member with unlike atoms of an element gives the sort that its note names. Unless the quantity names an element, that atom can be of another element from one member to the next, as the one that binds comes first. Outside metals each face has its own zero, its vacuum level, so a change of binding energy between faces includes that of their potentials, and spectra wouldn't show it as it stands. Members can differ in their site and coverage, and their own records have the known errors."], "members": [{"member": "hydroxylated monoclinic HfO₂(-111), with 2.3 terminal OH and 2.3 bridging OH per nm²", "note": "2p3/2 of Al in AlMe3, bonded to 3 C, and to 2 O of the surface; its sort is unchecked against measurements", "r²SCAN": 78.25, "HSE06": 78.22, "PBEsol": 78.09}, {"member": "amorphous HfO₂ with 6.7 OH per nm²", "note": "2p3/2 of Al in AlMe3, bonded to 3 C, and to O of the surface; its sort is unchecked against measurements", "r²SCAN": 77.16, "HSE06": 77.14, "PBEsol": 77.06}], "agreement": {"margin": 0.1, "all methods": {"on_each_member's_sign": {"agree": 2, "disagree": 0}, "on_each_pair's_order": {"agree": 1, "disagree": 0}}, "HSE06 against r²SCAN": {"on_each_member's_sign": {"agree": 2, "disagree": 0}, "on_each_pair's_order": {"agree": 1, "disagree": 0}, "mean_difference": -0.025, "mean_absolute_difference_as_percent_of_the_mean_size": 0.0, "mean_absolute_difference_in_changes_between_members_as_percent_of_their_mean_size": 0.9}, "PBEsol against r²SCAN": {"on_each_member's_sign": {"agree": 2, "disagree": 0}, "on_each_pair's_order": {"agree": 1, "disagree": 0}, "mean_difference": -0.13, "mean_absolute_difference_as_percent_of_the_mean_size": 0.2, "mean_absolute_difference_in_changes_between_members_as_percent_of_their_mean_size": 5.5}}}, {"quantity": "shift from free AlMe3's Al bonded to 3 C, in eV", "methods_and_checks": ["Plane-wave PAW DFT in VASP 6.6.1, as the difference of total energies with and without a core hole, corrected on a surface for the hole's periodic images. Each functional takes the same structure, which r²SCAN+rVV10 in our DFT code relaxed, mostly from a learned potential's proposal. Each element's binding energies are tied to one measured line, so the functionals' agreement on their size shows little, and it's their changes between members that test them. The runs have a frozen core, and on our test molecules r²SCAN's 2p shifts of Al, Si, P and S were on average 6 to 7% larger than all-electron PySCF's, by up to 0.6 eV, and some metals' were off by as large a share or more. A small shift whose initial- and final-state parts nearly cancel can be off by a larger one. A member with unlike atoms of an element gives the sort that its note names. Unless the quantity names an element, that atom can be of another element from one member to the next, as the one that binds comes first. Outside metals each face has its own zero, its vacuum level, so a change of binding energy between faces includes that of their potentials, and spectra wouldn't show it as it stands. Members can differ in their site and coverage, and their own records have the known errors."], "members": [{"member": "hydroxylated monoclinic HfO₂(-111), with 2.3 terminal OH and 2.3 bridging OH per nm²", "note": "2p3/2 of Al in AlMe3, bonded to 3 C, and to 2 O of the surface; counted from free AlMe3's Al bonded to 3 C; its sort is unchecked against measurements", "r²SCAN": -1.09, "HSE06": -1.08, "PBEsol": -1.23}, {"member": "amorphous HfO₂ with 6.7 OH per nm²", "note": "2p3/2 of Al in AlMe3, bonded to 3 C, and to O of the surface; counted from free AlMe3's Al bonded to 3 C; its sort is unchecked against measurements", "r²SCAN": -2.18, "HSE06": -2.16, "PBEsol": -2.26}], "agreement": {"margin": 0.1, "all methods": {"on_each_member's_sign": {"agree": 2, "disagree": 0}, "on_each_pair's_order": {"agree": 1, "disagree": 0}}, "HSE06 against r²SCAN": {"on_each_member's_sign": {"agree": 2, "disagree": 0}, "on_each_pair's_order": {"agree": 1, "disagree": 0}, "mean_difference": 0.015, "mean_absolute_difference_as_percent_of_the_mean_size": 0.9, "mean_absolute_difference_in_changes_between_members_as_percent_of_their_mean_size": 0.9}, "PBEsol against r²SCAN": {"on_each_member's_sign": {"agree": 2, "disagree": 0}, "on_each_pair's_order": {"agree": 1, "disagree": 0}, "mean_difference": -0.11, "mean_absolute_difference_as_percent_of_the_mean_size": 6.7, "mean_absolute_difference_in_changes_between_members_as_percent_of_their_mean_size": 5.5}}}, {"quantity": "C 1s binding energy from the clean face's vacuum level, in eV", "methods_and_checks": ["Plane-wave PAW DFT in VASP 6.6.1, as the difference of total energies with and without a core hole, corrected on a surface for the hole's periodic images. Each functional takes the same structure, which r²SCAN+rVV10 in our DFT code relaxed, mostly from a learned potential's proposal. Each element's binding energies are tied to one measured line, so the functionals' agreement on their size shows little, and it's their changes between members that test them. The runs have a frozen core, and on our test molecules r²SCAN's 2p shifts of Al, Si, P and S were on average 6 to 7% larger than all-electron PySCF's, by up to 0.6 eV, and some metals' were off by as large a share or more. A small shift whose initial- and final-state parts nearly cancel can be off by a larger one. A member with unlike atoms of an element gives the sort that its note names. Unless the quantity names an element, that atom can be of another element from one member to the next, as the one that binds comes first. Outside metals each face has its own zero, its vacuum level, so a change of binding energy between faces includes that of their potentials, and spectra wouldn't show it as it stands. Members can differ in their site and coverage, and their own records have the known errors."], "members": [{"member": "hydroxylated monoclinic HfO₂(-111), with 2.3 terminal OH and 2.3 bridging OH per nm²", "note": "1s of C in AlMe3, bonded to 3 H and Al, and to Hf of the surface; its sort is unchecked against measurements", "r²SCAN": 288.13, "HSE06": 288.18, "PBEsol": 288.22}, {"member": "amorphous HfO₂ with 6.7 OH per nm²", "note": "1s of C in AlMe3, bonded to 3 H and Al, and to Hf of the surface; its sort is unchecked against measurements", "r²SCAN": 288.35, "HSE06": 288.43, "PBEsol": 288.4}], "agreement": {"margin": 0.1, "all methods": {"on_each_member's_sign": {"agree": 2, "disagree": 0}, "on_each_pair's_order": {"agree": 1, "disagree": 0}}, "HSE06 against r²SCAN": {"on_each_member's_sign": {"agree": 2, "disagree": 0}, "on_each_pair's_order": {"agree": 1, "disagree": 0}, "mean_difference": 0.065, "mean_absolute_difference_as_percent_of_the_mean_size": 0.0, "mean_absolute_difference_in_changes_between_members_as_percent_of_their_mean_size": 13.6}, "PBEsol against r²SCAN": {"on_each_member's_sign": {"agree": 2, "disagree": 0}, "on_each_pair's_order": {"agree": 1, "disagree": 0}, "mean_difference": 0.07, "mean_absolute_difference_as_percent_of_the_mean_size": 0.0, "mean_absolute_difference_in_changes_between_members_as_percent_of_their_mean_size": 18.2}}}, {"quantity": "shift from free AlMe3's C bonded to 3 H and Al, in eV", "methods_and_checks": ["Plane-wave PAW DFT in VASP 6.6.1, as the difference of total energies with and without a core hole, corrected on a surface for the hole's periodic images. Each functional takes the same structure, which r²SCAN+rVV10 in our DFT code relaxed, mostly from a learned potential's proposal. Each element's binding energies are tied to one measured line, so the functionals' agreement on their size shows little, and it's their changes between members that test them. The runs have a frozen core, and on our test molecules r²SCAN's 2p shifts of Al, Si, P and S were on average 6 to 7% larger than all-electron PySCF's, by up to 0.6 eV, and some metals' were off by as large a share or more. A small shift whose initial- and final-state parts nearly cancel can be off by a larger one. A member with unlike atoms of an element gives the sort that its note names. Unless the quantity names an element, that atom can be of another element from one member to the next, as the one that binds comes first. Outside metals each face has its own zero, its vacuum level, so a change of binding energy between faces includes that of their potentials, and spectra wouldn't show it as it stands. Members can differ in their site and coverage, and their own records have the known errors."], "members": [{"member": "hydroxylated monoclinic HfO₂(-111), with 2.3 terminal OH and 2.3 bridging OH per nm²", "note": "1s of C in AlMe3, bonded to 3 H and Al, and to Hf of the surface; counted from free AlMe3's C bonded to 3 H and Al; its sort is unchecked against measurements", "r²SCAN": -1.32, "HSE06": -1.3, "PBEsol": -1.33}, {"member": "amorphous HfO₂ with 6.7 OH per nm²", "note": "1s of C in AlMe3, bonded to 3 H and Al, and to Hf of the surface; counted from free AlMe3's C bonded to 3 H and Al; its sort is unchecked against measurements", "r²SCAN": -1.1, "HSE06": -1.05, "PBEsol": -1.14}], "agreement": {"margin": 0.1, "all methods": {"on_each_member's_sign": {"agree": 2, "disagree": 0}, "on_each_pair's_order": {"agree": 1, "disagree": 0}}, "HSE06 against r²SCAN": {"on_each_member's_sign": {"agree": 2, "disagree": 0}, "on_each_pair's_order": {"agree": 1, "disagree": 0}, "mean_difference": 0.035, "mean_absolute_difference_as_percent_of_the_mean_size": 2.9, "mean_absolute_difference_in_changes_between_members_as_percent_of_their_mean_size": 13.6}, "PBEsol against r²SCAN": {"on_each_member's_sign": {"agree": 2, "disagree": 0}, "on_each_pair's_order": {"agree": 1, "disagree": 0}, "mean_difference": -0.025, "mean_absolute_difference_as_percent_of_the_mean_size": 2.1, "mean_absolute_difference_in_changes_between_members_as_percent_of_their_mean_size": 13.6}}}, {"quantity": "shift from the substrate's own line, of a surface atom that the species has changed, in eV", "methods_and_checks": ["Plane-wave PAW DFT in VASP 6.6.1, as the difference of total energies with and without a core hole, corrected on a surface for the hole's periodic images. Each functional takes the same structure, which r²SCAN+rVV10 in our DFT code relaxed, mostly from a learned potential's proposal. Each element's binding energies are tied to one measured line, so the functionals' agreement on their size shows little, and it's their changes between members that test them. The runs have a frozen core, and on our test molecules r²SCAN's 2p shifts of Al, Si, P and S were on average 6 to 7% larger than all-electron PySCF's, by up to 0.6 eV, and some metals' were off by as large a share or more. A small shift whose initial- and final-state parts nearly cancel can be off by a larger one. A member with unlike atoms of an element gives the sort that its note names. Unless the quantity names an element, that atom can be of another element from one member to the next, as the one that binds comes first. Outside metals each face has its own zero, its vacuum level, so a change of binding energy between faces includes that of their potentials, and spectra wouldn't show it as it stands. Members can differ in their site and coverage, and their own records have the known errors."], "members": [{"member": "hydroxylated monoclinic HfO₂(-111), with 2.3 terminal OH and 2.3 bridging OH per nm²", "note": "4f7/2 of surface Hf bonded to 6 O and H, and to C of the species; its sort is unchecked against measurements", "r²SCAN": 0.02, "HSE06": 0.03, "PBEsol": 0.01}, {"member": "amorphous HfO₂ with 6.7 OH per nm²", "note": "4f7/2 of surface Hf bonded to 6 O, and to C of the species; its sort is unchecked against measurements", "r²SCAN": 0.87, "HSE06": 0.93, "PBEsol": 0.76}], "agreement": {"margin": 0.1, "all methods": {"on_each_member's_sign": {"agree": 1, "disagree": 0, "too_close_to_tell": 1}, "on_each_pair's_order": {"agree": 1, "disagree": 0}}, "HSE06 against r²SCAN": {"on_each_member's_sign": {"agree": 1, "disagree": 0, "too_close_to_tell": 1}, "on_each_pair's_order": {"agree": 1, "disagree": 0}, "mean_difference": 0.035, "mean_absolute_difference_as_percent_of_the_mean_size": 7.9, "mean_absolute_difference_in_changes_between_members_as_percent_of_their_mean_size": 5.9}, "PBEsol against r²SCAN": {"on_each_member's_sign": {"agree": 1, "disagree": 0, "too_close_to_tell": 1}, "on_each_pair's_order": {"agree": 1, "disagree": 0}, "mean_difference": -0.06, "mean_absolute_difference_as_percent_of_the_mean_size": 13.5, "mean_absolute_difference_in_changes_between_members_as_percent_of_their_mean_size": 11.8}}}]}